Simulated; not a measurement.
{"formula": "TiFe4Ga3", "space_group": "Pmmm", "property": "optical response and colour of a metal", "method": {"name": "r²SCAN", "program": "dft", "known_error": "In our tests on 21 metals, its reflectance near 633 nm missed the measured one by 4 percentage points in the median, but by 19 to 28 in copper, TiN and AuAl₂, and in an earlier test by 38 in VN."}, "notes": ["The spectrum is that of independent particles, without local fields or spin–orbit coupling. The free electrons' damping isn't calculated, but taken as 0.1 eV. The transitions between bands are smeared by 0.1 eV, and their lifetimes, which would smooth peaks and dips, are left out.", "A reflectance is a flat surface's at normal incidence, and the colour is that of its mirror reflection in daylight. They and ε are means over polarisations. The film is free-standing and has that mean ε, and the sunlight is AM1.5G. The sphere is far smaller than the wavelength, and a value for a range is a mean over photon energy.", "These are the figures of the magnetic order that is given, and can change much with that order. The plasma energy and colour can be far off if the moments are false.", "The lowest plasmon is taken as the first energy at which ε₁ rises through zero with an ε₂ under 2, or under 5 if that zero is sharp. The strongest peak of energy loss can lie far higher. Over 8 eV ε₁ often grazes zero, so the plasmon can be many eV wide, and another zero could have counted. Its energy hasn't been tested against measurement.", "The remaining notes are on the crystal's structure and ground state.", "r²SCAN puts the magnetic metals Cr, Fe and Co too low in energy beside many of their compounds, so one that has been made can seem unstable, most of all where that element is among its competing phases.", "r²SCAN can give a metal moments that are too large, or that the real one lacks, and can choose the wrong order."], "caution": "The crystal's structure or ground state is in some doubt; see the notes after the results.", "values": {"unscreened_plasma_energy_of_free_electrons_eV": 4.28, "least_unscreened_plasma_energy_over_polarisations_eV": 3.28, "polarisation_of_plasmon_and_onset": "along a", "lowest_plasmon_eV": 16.82, "interband_onset_eV": null, "reflectance_percent": {"450 nm": 49, "550 nm": 54, "633 nm": 58, "650 nm": 59}, "permittivity_at_633_nm": {"ε1": -4.8, "ε2": 19}, "interband_ε2": {"0.5 eV": 62, "0.75 eV": 52, "1 eV": 47, "1.25 eV": 37, "1.5 eV": 30, "2 eV": 18, "3 eV": 14, "5 eV": 9.4}, "plasmonic_quality_−ε1/ε2_at_633_nm": 0.25, "colour_CIELAB": {"L*": 79, "a*": 1, "b*": 5, "C*": 5}, "sunlight_absorbed_by_an_opaque_piece_percent": 39, "daylight_through_a_10_nm_film_percent": 25, "width_of_hyperbolic_range_eV": 0.0, "absorption_of_a_small_sphere_in_water_um2_per_um3": {"400 to 700 nm": 17, "700 to 1350 nm": 4.5}, "mean_interband_ε2_from_800_to_2500_nm": 45}, "structure": {"cell": {"a": 3.797, "b": 3.79, "c": 7.407}, "sites": [["Ti", "1a", 0, 0, 0], ["Fe", "1f", 0.5, 0.5, 0], ["Fe", "1h", 0.5, 0.5, 0.5], ["Fe", "2s", 0.5, 0, 0.2571], ["Ga", "1c", 0, 0, 0.5], ["Ga", "2r", 0, 0.5, 0.2518]], "relaxed_in": "r²SCAN", "starting_structure": "a calculated one from the Alexandria database"}, "ground_state": {"method": "r²SCAN", "program": "dft", "energy_above_hull_meV_per_atom": 128, "magnetic_order": "ferrimagnetic"}, "notes_on_the_results": {"notes": ["The free electrons' plasma energy is 4.28 eV (5.1 along a, 4.3 along b and 3.3 along c). The plasmon is given for light polarised along a, where the crystal conducts best. That polarisation's ε₁ first rises through zero at 4.09 eV, but with an ε₂ of 8.9 that is too damped to count as a plasmon. The lowest zero that is sharp, or has little loss, is the plasmon at 16.82 eV.", "For light polarised along a, the ε₂ of the transitions between bands is already over 1 at 0.3 eV, the lowest energy that is looked at, so no onset is given. A clear window, in which it stays under 1 just above the plasmon, is looked for only where the plasmon lies under 5 eV.", "At 633 nm, depending on the polarisation, it reflects 55% along a, 58% along b and 61% along c, a contrast of 7 points by the unrounded values.", "The absorption of a small sphere of it in water has no strong, clear peak between 0.5 and 5 eV, but rises to 48 μm² per μm³ by 5 eV. The sphere's plasmon needs ε₁ near −3.5 and a small ε₂.", "From 4.79 eV to 5.92 eV, ε₁ is negative for one polarisation and positive for another, and that is the widest of several such stretches. But to count as hyperbolic it has to be larger in size than ε₂ in both, and no such range is 0.05 eV wide. Within that stretch it comes nearest at 5.54 eV, where ε is −1.2 + 9.1i along a, 1.3 + 10i along b and 0.05 + 11i along c.", "The remaining notes are on the crystal's structure and ground state.", "The crystal's relaxation moved far from the starting structure."]}, "run_times": {"this_property": ["r²SCAN single point with independent-particle optics (8 atoms, 896 k-points, 224-point k-mesh for the optics, 123 bands, k·p interpolation between the k-points, spin-polarised): 80 s on 16 vCPUs (Intel Xeon)."]}}